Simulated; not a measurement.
{"material": "amorphous SiO₂/largely crystalline HfO₂ with an oxide layer of 75% Zr and 25% Pr", "family": "dipole layers between amorphous silica and largely crystalline hafnia", "design": {"dopant": "Pr", "codopant": "Zr", "share": 75}, "added_cations_1e14_per_cm2": {"Pr": 1.81, "Zr": 5.44}, "method": "Learned potentials made this structure. NEP89 quenched the two films, and PET-MAD relaxed them, and then, with every mass set to 25 u, melted the middle of the stack at 5000 K, held it at 3200 K for 4.5 ps, cooled it to 1400 K in 9 ps and then to 100 K, and relaxed it. r²SCAN in our DFT code at 500 eV (PAW, Γ point, dipole correction) then relaxed it for up to 12 steps, towards 0.12 eV/Å. Atoms tagged 0 stayed where the potentials put them, and those tagged 2 moved as one body. The undoped stacks' and crystalline oxides' values were calculated beforehand in our DFT code, with the same PAW files. A threshold shift is the vacuum step of a blank, which is the same stack with a layer of HfO₂, less this stack's. The learned potential is poor for open 4f shells, so it melted La in place of Pr, and only the DFT relaxation tells the two apart. There Pr is trivalent, with its 4f electrons held in the core, so their levels are left out of the gap.", "check_against_measurements": "This method missed its check: for six elements, differences between mean shifts were 0.32 V off, where 0.25 was allowed and predicting no change gives 0.44. That supports a large change's direction, and not its size. The other quantities are unchecked. No measured shift was compared for Pr. No measured shift was compared for Zr.", "limits": "There is no silicon channel, gate metal or fixed charge, and the layer was put at the interface by hand. The potentials have no explicit long-range electrostatics. PET-MAD's energies favour large dipoles more than r²SCAN's do, so it probably exaggerates differences between layers. The slab's free faces can set its gap. The melt's height is fixed by an assumed volume for each oxide, which the added thickness mostly repeats.", "note": "This is one small glass. Its step scatters from glass to glass by 0.6 to 1.2 V, depending on the layer, so only the mean of many is a prediction. A state's shares are as our DFT code divides it among the atoms, and another division would give other shares.", "caution": "Some of these results are doubtful; see the notes after them.", "zero_of_the_shifts": "The blank only adds HfO₂ to HfO₂, which should shift nothing, yet its vacuum step lies 0.26 ± 0.05 V from that of the stack with no layer, for an unknown cause. So the zero of these shifts is unsure by about that much, and those from the blank were mostly more negative than the measured ones.", "threshold_shift_of_all_cells_V": {"mean": -0.261, "standard_error": 0.068, "cells": 128, "mean_from_the_stack_with_no_layer": 0.004}, "r2SCAN": {"vacuum_step_hafnia_less_silica_eV": -1.542, "slab_gap_eV": 4.097, "highest_filled_state_shares": {"O": 0.94, "Si": 0.0, "Hf": 0.02, "Zr": 0.03, "Pr": 0.01}, "lowest_empty_state_shares": {"O": 0.39, "Si": 0.0, "Hf": 0.16, "Zr": 0.43, "Pr": 0.02}, "threshold_shift_V": -0.028, "largest_force_left_eV_per_angstrom": 0.106, "dopants": {"Pr": {"effective_coordination_number": 5.03, "oxygen_bond_angstrom": 2.38, "share_of_its_oxygens_on_Si": 0.44, "share_of_its_oxygens_on_Hf": 0.22}, "Zr": {"effective_coordination_number": 5.04, "oxygen_bond_angstrom": 2.055, "share_of_its_oxygens_on_Si": 0.25, "share_of_its_oxygens_on_Hf": 0.5}}, "Si_O_Si_bridges": 44, "oxygens_on_one_Si": 8, "O_O_bonds": 0}, "structure_from_the_learned_potentials": {"cell_angstrom": [10.5, 10.5, 29.0], "elements": "O Si Si O O Si Si O O Si O O O O O O Si Si O O O O O Si O O O O O Si O O Si Si Si O O O O O Si O Si O O Si O Si O O O O O O Si Si Si O Si O Si O O O O O Si Si Si O O O O O O O Hf O O Hf Hf O Hf O Hf O O Hf O O O Hf O O Hf O Hf O O Hf O O O O Hf O O O Hf Hf O O O Hf O Hf O Hf O O O Hf O Hf O Hf O O O Hf O O Hf O O Hf O Hf O O O Hf O O Zr O O Zr Zr O O O O Pr Zr O O O Zr O O O O Pr O O Zr", "tags": "01110110100100100000110011110000010110001101001101000110001101001101100012212112121121211212222111121122221221122221211121122112121112212211212211111111111111111111111", "positions_angstrom": [[3.617, 1.126, 7.26], [1.674, 5.37, 11.584], [8.199, 0.871, 12.056], [8.394, 0.947, 10.418], [2.63, 7.328, 5.434], [7.084, 5.991, 11.547], [3.001, 2.601, 11.281], [6.095, 4.151, 5.671], [6.653, 4.476, 11.926], [1.507, 3.139, 6.057], [9.418, 0.23, 5.888], [1.815, 8.42, 9.674], [2.141, 4.634, 5.818], [0.182, 6.115, 5.88], [6.253, 2.796, 9.955], [10.441, 2.784, 5.724], [6.279, 2.517, 5.861], [1.749, 6.162, 6.21], [7.219, 9.412, 6.739], [8.988, 1.961, 7.811], [2.181, 1.839, 12.417], [0.516, 5.762, 10.522], [2.459, 2.173, 5.16], [8.832, 9.543, 6.84], [3.78, 4.296, 17.991], [4.215, 8.54, 10.942], [7.266, 6.835, 12.885], [1.658, 9.256, 11.928], [9.32, 8.074, 6.444], [2.61, 7.685, 8.529], [4.846, 8.746, 6.201], [6.202, 2.205, 7.46], [6.778, 5.261, 6.661], [7.422, 9.726, 14.372], [9.443, 6.507, 6.816], [9.458, 1.33, 12.963], [7.043, 2.01, 12.366], [1.699, 2.822, 7.652], [9.465, 6.393, 8.447], [7.808, 2.2, 5.409], [0.736, 9.258, 10.523], [5.878, 6.538, 10.641], [3.26, 8.761, 5.977], [0.293, 0.278, 10.036], [5.09, 1.649, 5.144], [9.194, 1.832, 6.186], [2.934, 1.789, 9.839], [3.004, 8.22, 12.046], [9.324, 9.931, 8.339], [8.454, 6.01, 10.728], [3.969, 6.852, 8.843], [2.619, 8.9, 7.455], [6.53, 4.688, 8.161], [1.148, 4.962, 13.045], [6.075, 3.033, 11.532], [3.077, 2.262, 8.288], [6.088, 8.315, 7.107], [6.265, 6.781, 6.616], [9.754, 6.637, 10.034], [2.479, 4.113, 10.967], [3.602, 1.123, 5.63], [4.532, 2.758, 11.856], [8.343, 5.433, 6.317], [1.749, 6.509, 7.817], [7.637, 9.985, 12.745], [9.968, 8.208, 10.53], [5.746, 3.326, 8.538], [9.404, 0.802, 9.143], [5.032, 7.615, 9.848], [5.972, 8.356, 8.74], [3.092, 10.142, 5.127], [4.138, 3.494, 8.388], [4.252, 2.631, 15.701], [0.133, 7.954, 21.85], [0.182, 9.706, 23.804], [9.172, 8.352, 18.084], [1.547, 9.704, 22.329], [2.126, 5.558, 16.145], [1.196, 4.349, 18.288], [6.796, 2.697, 22.348], [0.033, 8.03, 19.742], [5.385, 0.952, 21.859], [7.814, 2.677, 18.542], [3.949, 6.302, 19.539], [9.388, 4.448, 23.44], [1.192, 7.934, 18.011], [8.24, 9.702, 23.87], [10.314, 4.508, 19.731], [1.264, 9.77, 16.047], [7.908, 4.447, 22.061], [6.282, 4.798, 18.11], [6.796, 6.198, 22.348], [2.983, 9.702, 23.864], [8.242, 6.201, 23.87], [1.547, 2.703, 22.327], [6.421, 9.74, 20.287], [5.136, 7.928, 19.771], [4.068, 9.981, 16.052], [3.549, 7.816, 17.222], [6.799, 9.699, 22.343], [1.228, 9.69, 20.183], [3.954, 9.563, 19.425], [5.426, 2.697, 23.82], [5.381, 4.447, 21.861], [1.546, 6.204, 22.329], [2.662, 7.954, 22.045], [9.313, 2.686, 19.987], [7.911, 7.949, 22.056], [9.386, 7.95, 23.439], [5.056, 4.534, 19.724], [6.462, 6.172, 20.225], [5.382, 7.943, 21.861], [8.241, 2.697, 23.873], [9.388, 0.951, 23.438], [5.427, 6.196, 23.82], [2.613, 9.745, 17.611], [0.131, 4.453, 21.848], [4.976, 0.86, 19.743], [6.303, 0.652, 18.199], [1.312, 0.985, 18.214], [0.183, 2.703, 23.805], [2.459, 2.696, 18.589], [6.487, 2.726, 20.06], [4.129, 4.451, 23.442], [5.426, 9.7, 23.811], [2.399, 6.143, 18.029], [1.262, 6.25, 20.091], [2.665, 0.952, 22.043], [8.828, 4.395, 18.199], [4.13, 7.95, 23.442], [6.542, 8.037, 18.35], [3.791, 1.148, 17.974], [10.44, 0.911, 19.74], [2.66, 4.456, 22.046], [0.182, 6.201, 23.806], [7.797, 9.729, 18.746], [0.136, 0.957, 21.848], [4.131, 0.95, 23.44], [8.877, 0.929, 18.207], [1.294, 2.652, 20.231], [7.913, 0.95, 22.053], [7.779, 6.274, 18.376], [2.984, 2.703, 23.856], [2.984, 6.204, 23.861], [10.209, 8.445, 16.228], [0.124, 7.02, 15.09], [9.245, 6.326, 19.786], [0.586, 5.009, 14.907], [5.248, 4.258, 16.312], [6.748, 0.592, 14.983], [0.248, 2.923, 15.131], [6.522, 4.303, 14.73], [6.405, 8.512, 14.801], [8.31, 2.786, 14.7], [4.447, 8.051, 15.337], [8.862, 9.512, 15.112], [6.745, 2.703, 16.725], [3.96, 2.696, 19.99], [5.304, 1.108, 16.357], [2.62, 6.677, 11.751], [8.148, 6.685, 16.482], [9.188, 9.736, 20.166], [5.271, 6.235, 15.654], [1.06, 1.061, 14.093], [9.015, 4.937, 14.557], [3.525, 8.316, 13.581], [7.345, 6.153, 14.752]]}, "structure_after_r2SCAN": {"cell_angstrom": [10.5, 10.5, 29.0], "elements": "O Si Si O O Si Si O O Si O O O O O O Si Si O O O O O Si O O O O O Si O O Si Si Si O O O O O Si O Si O O Si O Si O O O O O O Si Si Si O Si O Si O O O O O Si Si Si O O O O O O O Hf O O Hf Hf O Hf O Hf O O Hf O O O Hf O O Hf O Hf O O Hf O O O O Hf O O O Hf Hf O O O Hf O Hf O Hf O O O Hf O Hf O Hf O O O Hf O O Hf O O Hf O Hf O O O Hf O O Zr O O Zr Zr O O O O Pr Zr O O O Zr O O O O Pr O O Zr", "tags": "01110110100100100000110011110000010110001101001101000110001101001101100012212112121121211212222111121122221221122221211121122112121112212211212211111111111111111111111", "positions_angstrom": [[3.617, 1.126, 7.26], [1.651, 5.427, 11.543], [8.098, 0.976, 11.972], [8.365, 1.024, 10.361], [2.63, 7.328, 5.434], [7.066, 6.062, 11.489], [2.956, 2.654, 11.271], [6.095, 4.151, 5.671], [6.683, 4.542, 11.896], [1.507, 3.139, 6.057], [9.418, 0.23, 5.888], [1.769, 8.417, 9.645], [2.141, 4.634, 5.818], [0.182, 6.115, 5.88], [6.228, 2.814, 9.959], [10.441, 2.784, 5.724], [6.279, 2.517, 5.861], [1.749, 6.162, 6.21], [7.219, 9.412, 6.739], [8.988, 1.961, 7.811], [2.151, 1.893, 12.404], [0.509, 5.835, 10.485], [2.459, 2.173, 5.16], [8.832, 9.543, 6.84], [3.507, 4.554, 17.779], [4.188, 8.592, 10.889], [7.202, 7.01, 12.759], [1.609, 9.292, 11.866], [9.32, 8.074, 6.444], [2.61, 7.685, 8.529], [4.846, 8.746, 6.201], [6.202, 2.205, 7.46], [6.778, 5.261, 6.661], [7.26, 9.922, 14.235], [9.443, 6.507, 6.816], [9.318, 1.466, 12.904], [6.957, 2.108, 12.341], [1.699, 2.822, 7.652], [9.465, 6.393, 8.447], [7.808, 2.2, 5.409], [0.7, 9.295, 10.469], [5.825, 6.518, 10.592], [3.26, 8.761, 5.977], [0.279, 0.325, 9.994], [5.09, 1.649, 5.144], [9.194, 1.832, 6.186], [2.936, 1.809, 9.845], [2.955, 8.277, 11.969], [9.324, 9.931, 8.339], [8.448, 6.048, 10.706], [3.969, 6.852, 8.843], [2.619, 8.9, 7.455], [6.53, 4.688, 8.161], [1.063, 5.049, 12.988], [6.013, 3.137, 11.508], [3.077, 2.262, 8.288], [6.088, 8.315, 7.107], [6.265, 6.781, 6.616], [9.737, 6.689, 10.016], [2.414, 4.151, 10.928], [3.602, 1.123, 5.63], [4.476, 2.906, 11.854], [8.343, 5.433, 6.317], [1.749, 6.509, 7.817], [7.488, 10.102, 12.608], [9.921, 8.264, 10.494], [5.746, 3.326, 8.538], [9.391, 0.827, 9.109], [5.014, 7.637, 9.833], [5.972, 8.356, 8.74], [3.092, 10.142, 5.127], [4.138, 3.494, 8.388], [4.042, 2.888, 15.425], [-0.27, 8.268, 21.602], [-0.221, 10.019, 23.557], [8.932, 8.757, 17.874], [1.144, 10.017, 22.082], [2.062, 5.821, 15.926], [0.88, 4.665, 17.998], [6.393, 3.01, 22.1], [-0.291, 8.338, 19.5], [4.982, 1.265, 21.612], [7.484, 2.984, 18.34], [3.616, 6.566, 19.356], [8.985, 4.761, 23.192], [0.921, 8.186, 17.777], [7.837, 10.015, 23.622], [9.999, 4.802, 19.47], [1.067, 10.016, 15.823], [7.505, 4.76, 21.814], [6.017, 5.014, 17.91], [6.393, 6.511, 22.1], [2.58, 10.015, 23.616], [7.839, 6.515, 23.622], [1.144, 3.016, 22.079], [6.059, 10.027, 20.035], [4.795, 8.229, 19.483], [3.896, 10.213, 15.905], [3.362, 8.103, 17.158], [6.396, 10.012, 22.096], [0.868, 9.997, 19.941], [3.608, 9.89, 19.22], [5.023, 3.011, 23.572], [4.978, 4.76, 21.614], [1.143, 6.517, 22.082], [2.259, 8.268, 21.798], [8.952, 2.991, 19.771], [7.508, 8.262, 21.808], [8.983, 8.263, 23.192], [4.726, 4.805, 19.495], [6.11, 6.49, 19.974], [4.979, 8.256, 21.613], [7.838, 3.01, 23.625], [8.985, 1.264, 23.191], [5.024, 6.509, 23.573], [2.371, 10.06, 17.398], [-0.272, 4.766, 21.6], [4.637, 1.173, 19.505], [6.008, 0.987, 17.995], [1.027, 1.266, 17.997], [-0.22, 3.016, 23.558], [2.138, 2.997, 18.343], [6.121, 3.026, 19.842], [3.726, 4.764, 23.194], [5.023, 10.013, 23.563], [2.145, 6.428, 17.825], [0.907, 6.537, 19.861], [2.262, 1.265, 21.796], [8.532, 4.68, 17.971], [3.727, 8.264, 23.194], [6.256, 8.334, 18.094], [3.501, 1.47, 17.708], [10.096, 1.222, 19.488], [2.258, 4.769, 21.798], [-0.221, 6.515, 23.558], [7.493, 10.044, 18.527], [-0.267, 1.27, 21.6], [3.728, 1.263, 23.192], [8.571, 1.245, 17.978], [0.92, 2.996, 19.961], [7.51, 1.263, 21.805], [7.457, 6.538, 18.164], [2.581, 3.016, 23.609], [2.581, 6.518, 23.613], [10.002, 8.629, 16.048], [-0.012, 7.202, 14.943], [8.906, 6.637, 19.534], [0.433, 5.183, 14.814], [5.008, 4.515, 16.074], [6.582, 0.785, 14.839], [0.018, 3.119, 15.047], [6.318, 4.6, 14.54], [6.265, 8.701, 14.664], [8.108, 3.022, 14.521], [4.308, 8.277, 15.268], [8.712, 9.736, 14.937], [6.513, 2.965, 16.47], [3.586, 2.979, 19.782], [5.073, 1.381, 16.117], [2.628, 6.712, 11.713], [8.07, 7.007, 16.338], [8.826, 10.065, 19.975], [5.18, 6.516, 15.621], [0.833, 1.22, 14.026], [8.859, 5.175, 14.458], [3.458, 8.432, 13.497], [7.214, 6.41, 14.635]]}, "notes_on_the_results": {"known_limit": "Where our DFT code holds a lanthanide's 4f shell in the core, it uses pslibrary's PAW files with an added f projector. That projector was set by agreement with VASP, so a repeat in VASP isn't wholly independent. "}, "run_times": ["melt and quench of 2 cells with the learned potential PET-MAD, 64 runs (167 atoms): 2,138 to 7,939 s each on 4 vCPUs (AMD EPYC, Intel Xeon).", "r²SCAN relaxation in our DFT code, 128 runs (167 atoms): 136 to 1,283 s each on 16 vCPUs (AMD EPYC, Intel Xeon).", "HSE06 single point in our DFT code, 4 runs (167 atoms): 531 to 1,352 s each on 16 vCPUs (AMD EPYC, Intel Xeon)."]}